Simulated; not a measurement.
{"formula": "Rb2NaGaO3", "space_group": "C2/m", "property": "electric field gradients and quadrupole couplings", "method": {"name": "r²SCAN", "program": "dft", "known_error": "In our tests on 74 crystals, 83 quadrupole couplings of various elements lay typically 10% from the measured ones, and within 25% four times in five, though small ones can be far off."}, "notes": ["The gradients are for atoms at rest. Vzz is the tensor's principal value of largest size. A coupling is the size of eQVzz/h, for the isotope's tabulated quadrupole moment Q (Stone, IAEA, INDC(NDS)-0833, 2021). A site's number counts its element's sites in the structure's order.", "The remaining notes are on the crystal's structure and ground state.", "The gap in r²SCAN is typically 20 to 30% too narrow, by our tests."], "caution": "Some of these results are doubtful; see the notes after them.", "values": {"sites": {"Rb1": {"Vzz_1e21_V_per_m2": 5.21, "asymmetry": 0.39, "isotope": "87Rb", "quadrupole_coupling_size_MHz": 16.8, "highest_NQR_line_MHz": 8.63}, "Rb2": {"Vzz_1e21_V_per_m2": -8.76, "asymmetry": 0.31, "isotope": "87Rb", "quadrupole_coupling_size_MHz": 28.3, "highest_NQR_line_MHz": 14.4}, "Na": {"Vzz_1e21_V_per_m2": -1.01, "asymmetry": 0.91, "isotope": "23Na", "quadrupole_coupling_size_MHz": 2.54, "highest_NQR_line_MHz": 1.43}, "Ga": {"Vzz_1e21_V_per_m2": 8.66, "asymmetry": 0.27, "Vzz_axis": "at 89° to its shortest bond (to O)", "isotope": "69Ga", "quadrupole_coupling_size_MHz": 35.8, "highest_NQR_line_MHz": 18.1}, "O1": {"Vzz_1e21_V_per_m2": 5.18, "asymmetry": 0.88, "isotope": "17O", "quadrupole_coupling_size_MHz": 3.21, "highest_NQR_line_MHz": 0.864}, "O2": {"Vzz_1e21_V_per_m2": 6.35, "asymmetry": 0.54, "isotope": "17O", "quadrupole_coupling_size_MHz": 3.93, "highest_NQR_line_MHz": 1.12}}}, "structure": {"cell": {"a": 6.323, "b": 10.705, "c": 7.508, "beta": 106.47}, "sites": [["Rb", "4g", 0, 0.2107, 0], ["Rb", "4i", 0.1548, 0, 0.3501], ["Na", "4h", 0, 0.2608, 0.5], ["Ga", "4i", 0.3864, 0, 0.8147], ["O", "4i", 0.3083, 0, 0.0437], ["O", "8j", 0.2064, 0.3581, 0.3221]], "relaxed_in": "r²SCAN", "starting_structure": "a calculated one, made by putting other elements into a structure from the Materials Project or the Crystallography Open Database and relaxing it with the learned potential PET-OMat"}, "ground_state": {"method": "r²SCAN", "program": "dft", "energy_above_hull_meV_per_atom": 8, "magnetic_order": "none"}, "notes_on_the_results": {"notes": ["By Löwdin's projections, Ga's p orbital along the axis of Vzz holds 0.50 electrons, and the two across it 0.49 each on average. These counts move charge from anions to cations, so they compare only between sites with like neighbours, and to about 0.03 electron. In our tests an imbalance of under 0.2 electron followed the gradient poorly.", "Where the asymmetry is near 1, Vzz's sign and axis say little."]}, "run_times": {"this_property": ["r²SCAN single point with electric field gradients (14 atoms, 180 k-points): 6 s on 16 vCPUs (Intel Xeon).", "r²SCAN single point (14 atoms, 180 k-points): 13 s on 16 vCPUs (Intel Xeon).", "Together these used 5.1 vCPU-minutes."]}}